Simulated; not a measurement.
{"formula": "Ti2VSi2", "space_group": "P4/mbm", "property": "magnetic ground state among collinear orders", "method": {"name": "r²SCAN", "program": "dft", "known_error": "On metals of V to Ni other than oxides and halides in our tests, it told rightly whether a magnet has a net moment or is an antiferromagnet in 82 of 96, made strong magnets' net moments 14% too large on average, and gave moments to 13 of 22 that have no magnetic order. Its competing phases and elements may have used any of our builds. Put on one zero, their energies agreed within 0.13 meV per atom in nine of ten, but about one magnetic run in fifty ended in another state."}, "notes": ["The moments are spins alone, and a site's is that within a sphere whose radius is about 0.4 of its atom's shortest bond.", "Plain r²SCAN's moments in the antiferromagnetic metals that we tested were about right where the measured ones are large, but 1 to 2 μB too high where those are about 2 μB or less. Plain r²SCAN also gives moments, small or large, to many metals that have no magnetic order."], "caution": "Some of these results are doubtful; see the notes after them.", "structure": {"cell": {"a": 6.452, "c": 3.476}, "sites": [["Ti", "4g", 0.1721, 0.6721, 0], ["V", "2b", 0, 0, 0.5], ["Si", "4h", 0.3706, 0.8706, 0.5]], "relaxed_in": "r²SCAN", "starting_structure": "a calculated one from the Alexandria database"}, "values": {"magnetic_order": "antiferromagnetic", "kind_of_order_is_decided_in_this_method": false, "net_moment_μB_per_formula_unit": 0.0, "site_moments_μB": {"Ti": [0.14, -0.14, 0.0], "V": [0.59, -0.59]}, "list_of_orders": [{"order": "the ground state's order (spins opposed in none of the V–V pairs at 3.48 Å, half at 4.56 Å and half at 6.44 Å)", "energy_meV_per_magnetic_atom": -4.5}, {"order": "spins opposed in all of the V–V pairs at 3.48 Å, half at 4.56 Å and all at 6.44 Å", "energy_meV_per_magnetic_atom": -4.2}, {"order": "spins opposed in half of the V–V pairs at 3.48 Å, half at 4.56 Å and all at 6.44 Å (0.4 μB on V)", "energy_meV_per_magnetic_atom": -2.0}, {"order": "spins opposed in all of the V–V pairs at 3.48 Å, all at 4.56 Å and none at 6.44 Å (0.5 μB on V)", "energy_meV_per_magnetic_atom": -1.6}, {"order": "no moments", "energy_meV_per_magnetic_atom": 0}]}, "ground_state": {"method": "r²SCAN", "program": "dft", "energy_above_hull_meV_per_atom": 56}, "notes_on_the_results": {"notes": ["By their coarse meshes of k-points, the list's energies can be several meV off.", "The magnetic order is undecided, since the lowest states are too close to rank with confidence. The values are for one of them. Spins are parallel out to 3.48 Å, and opposed in half of the V–V pairs at 4.56 Å and in half at 5.74 Å. The spins form (100) layers 3.2 Å apart, two up and two down. Only some starts reach its moments, and DFT often gives such a metal moments that the real one lacks, so this one's may not be real.", "This is the lowest state found from 13 collinear starts. The list's distances and energies, per V, are from rougher runs with fewer k-points, on the structure relaxed from parallel spins. With the two compared states relaxed and with the full k-points, this state lies 3.2 meV per V below the state without moments."]}}